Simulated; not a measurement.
{"formula": "Cs4AgIBr2", "space_group": "P2/m", "property": "electric field gradients and quadrupole couplings", "method": {"name": "r²SCAN+rVV10", "program": "dft", "known_error": "In our tests on 74 crystals, 83 quadrupole couplings of various elements lay typically 10% from the measured ones, and within 25% four times in five, though small ones can be far off."}, "notes": ["The gradients are for atoms at rest. Vzz is the tensor's principal value of largest size. A coupling is the size of eQVzz/h, for the isotope's tabulated quadrupole moment Q (Stone, IAEA, INDC(NDS)-0833, 2021). A site's number counts its element's sites in the structure's order.", "Spin–orbit coupling is left out, which can move the gradients at and beside I. In our tests it moved some heavy elements' by next to nothing, and Bi's in Bi₂Se₃ by over half.", "The remaining notes are on the crystal's structure and ground state.", "r²SCAN+rVV10 puts Cu's and Ag's filled d levels too high, so such a compound's gap is typically 1 to 2 eV too narrow, and can close."], "values": {"sites": {"Cs1": {"Vzz_1e21_V_per_m2": 1.7, "asymmetry": 0.02, "isotope": "133Cs", "quadrupole_coupling_size_MHz": 0.141, "highest_NQR_line_MHz": 0.03}, "Cs2": {"Vzz_1e21_V_per_m2": -1.62, "asymmetry": 0.11, "isotope": "133Cs", "quadrupole_coupling_size_MHz": 0.134, "highest_NQR_line_MHz": 0.029}, "Ag": {"Vzz_1e21_V_per_m2": 0.56, "asymmetry": 0.18}, "I": {"Vzz_1e21_V_per_m2": 1.32, "asymmetry": 0.46, "isotope": "127I", "quadrupole_coupling_size_MHz": 22.0, "highest_NQR_line_MHz": 6.34}, "Br1": {"Vzz_1e21_V_per_m2": -0.63, "asymmetry": 0.05, "Vzz_axis": "at 55° to its shortest bond (to Cs)", "isotope": "79Br", "quadrupole_coupling_size_MHz": 4.71, "highest_NQR_line_MHz": 2.35}, "Br2": {"Vzz_1e21_V_per_m2": -0.74, "asymmetry": 0.37, "Vzz_axis": "at 59° to its shortest bond (to Cs)", "isotope": "79Br", "quadrupole_coupling_size_MHz": 5.49, "highest_NQR_line_MHz": 2.81}}}, "structure": {"cell": {"a": 9.063, "b": 5.213, "c": 9.088, "beta": 109.25}, "sites": [["Cs", "2m", 0.2415, 0, 0.7343], ["Cs", "2n", 0.252, 0.5, 0.264], ["Ag", "1a", 0, 0, 0], ["I", "1e", 0.5, 0.5, 0], ["Br", "1f", 0, 0.5, 0.5], ["Br", "1g", 0.5, 0, 0.5]], "relaxed_in": "r²SCAN+rVV10", "starting_structure": "a calculated one from the Alexandria database"}, "ground_state": {"method": "r²SCAN+rVV10", "program": "dft", "energy_above_hull_meV_per_atom": 97, "magnetic_order": "none"}, "notes_on_the_results": {"notes": ["By Löwdin's projections, Br1's p orbital along the axis of Vzz holds 1.82 electrons, and the two across it 1.81 each on average; Br2's p orbital along the axis of Vzz holds 1.83 electrons, and the two across it 1.82 each on average. These counts move charge from anions to cations, so they compare only between sites with like neighbours, and to about 0.03 electron. In our tests an imbalance of under 0.2 electron followed the gradient poorly."]}, "run_times": {"this_property": ["r²SCAN+rVV10 single point with electric field gradients (8 atoms, 96 k-points): 44 s on 4 vCPUs (Intel Xeon).", "r²SCAN+rVV10 single point (8 atoms, 96 k-points): 58 s on 4 vCPUs (Intel Xeon).", "Together these used 6.8 vCPU-minutes."]}}